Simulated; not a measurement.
{"formula": "Au2Zn2In", "space_group": "I4/mmm", "property": "Mössbauer parameters", "of": {"nucleus": "197Au"}, "method": {"name": "r²SCAN", "program": "dft", "known_error": "Those of linear gold(I) were 11 to 38% too small, and those of square-planar gold(III) up to 1.9 mm/s off, most of all where the measured one is near zero."}, "notes": ["Spin–orbit coupling is left out, which can move the gradients at and beside Au and In. In our tests it moved some heavy elements' by next to nothing, and Bi's in Bi₂Se₃ by over half.", "The line was fitted to shifts from −1.47 to +2.45 mm/s, so one outside that range may be further off."], "structure": {"cell": {"a": 3.733, "c": 13.183}, "sites": [["Au", "4e", 0, 0, 0.3924], ["Zn", "4d", 0, 0.5, 0.25], ["In", "2a", 0, 0, 0]], "relaxed_in": "r²SCAN", "starting_structure": "a calculated one from the Alexandria database"}, "values": {"sites": {"Au": {"isomer_shift_mm_per_s": null, "quadrupole_splitting_mm_per_s": -2.91, "Vzz_1e21_V_per_m2": -27.5, "asymmetry": 0, "Vzz_axis": "along c (towards a neighbouring Au)"}}}, "ground_state": {"method": "r²SCAN", "program": "dft", "energy_above_hull_meV_per_atom": 58, "magnetic_order": "none"}, "notes_on_the_results": {"notes": ["The parameters are for atoms at rest. Velocities are for the γ ray of 77.3 keV. The splitting has the sign of eQVzz, for the ground level's tabulated quadrupole moment Q of +547 mb (Stone, IAEA, INDC(NDS)-0833, 2021).", "At Au the isomer shift comes out as +3.64 mm/s.", "By Löwdin's projections in the DFT code, Au's d orbitals hold 9.71 electrons, and dxy + dx²−y² − (dxz + dyz)/2 − dz² is +0.02, with z along the axis of Vzz. These counts move charge from anions to cations, so they compare only between sites with like neighbours, and to about 0.03 electron. A positive imbalance makes Vzz more positive, but uneven p orbitals, which aren't counted, often outweigh it.", "The isomer shift is against a source in Pt, from the density at the nucleus by a straight line that is fitted to the measured shifts of 12 sites. It misses those by nearly a fifth of their range, so the shift isn't given as a value."]}, "run_times": {"this_property": ["r²SCAN single point with electric field gradients (5 atoms, 4,608 k-points): 34 s on 4 vCPUs (Intel Xeon).", "r²SCAN single point with electric field gradients on a coarser k-mesh as a check (5 atoms, 2,304 k-points): 21 s on 4 vCPUs (Intel Xeon).", "r²SCAN single point (5 atoms, 1,125 k-points): 15 s on 4 vCPUs (AMD EPYC).", "Together these used 4.7 vCPU-minutes."]}}